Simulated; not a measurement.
{"formula": "Cs2ZnBr4", "space_group": "Pnma", "property": "band gap", "method": {"name": "HSE06, without phonons or spin–orbit coupling, but for the values that name the coupling", "program": "dft", "known_error": "In our tests on ten ionic halides to which it gave 4 to 6 eV, HSE06 was 1.1 to 2.6 eV narrower than the measured band gap."}, "notes": ["The change that spin–orbit coupling makes to the gap is from HSE06 made self-consistent with it."], "values": {"band_gap_eV": 5.16, "gap_type": "direct", "valence_top_at": "Γ", "conduction_bottom_at": "Γ", "least_direct_gap_eV": 5.16, "band_gap_with_spin_orbit_eV": 5.04, "least_direct_gap_with_spin_orbit_eV": 5.04}, "structure": {"cell": {"a": 10.167, "b": 7.628, "c": 13.268}, "sites": [["Cs", "4c", 0.0264, 0.25, 0.1657], ["Cs", "4c", 0.3623, 0.25, 0.8971], ["Zn", "4c", 0.2609, 0.25, 0.5789], ["Br", "4c", 0.1889, 0.25, 0.4065], ["Br", "4c", 0.4953, 0.25, 0.6062], ["Br", "8d", 0.1681, -0.0067, 0.6543]], "relaxed_in": "r²SCAN+rVV10", "starting_structure": "a measured one from the Crystallography Open Database"}, "ground_state": {"method": "r²SCAN+rVV10", "program": "dft", "energy_above_hull_meV_per_atom": 0, "band_gap_eV": 4.49, "magnetic_order": "none"}, "run_times": {"this_property": ["HSE06 single point with band energies (28 atoms, 4 k-points, bands at 6 k-points): 34 s on 32 vCPUs (AMD EPYC).", "r²SCAN+SOC single point with band energies (28 atoms, 8 k-points, with a search for the band edges over many further k-points): 39 s on 16 vCPUs (AMD EPYC).", "HSE06+SOC single point (28 atoms, 4 k-points): 67 s on 32 vCPUs (AMD EPYC).", "r²SCAN single point (28 atoms, 12 k-points): 26 s on 4 vCPUs (AMD EPYC).", "r²SCAN single point (28 atoms, 54 k-points): 15 s on 16 vCPUs (AMD EPYC).", "r²SCAN single point with band energies (28 atoms, 12 k-points, bands at 28 k-points): 37 s on 16 vCPUs (AMD EPYC).", "r²SCAN single point with band energies (28 atoms, 12 k-points, bands at 4 k-points): 15 s on 4 vCPUs (AMD EPYC).", "Together these used 81 vCPU-minutes."]}}